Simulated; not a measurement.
{"formula": "Na2TlAsCl6", "space_group": "R3", "property": "band gap", "method": {"name": "HSE06, without phonons or spin–orbit coupling, but for the values that name the coupling", "program": "dft", "known_error": "In our tests on ten halides of Tl or Pb, HSE06 without spin–orbit coupling missed the measured gap by 0.3 eV on average, either way."}, "notes": ["HSE06's band edges were sought on its k-mesh, at points where the ground state's bands lie at or near their edges, and where its own levels pointed to a narrower gap. So a place that symmetry doesn't fix is usually taken from those bands, and is only rough.", "The change that spin–orbit coupling makes to the gap is from HSE06 made self-consistent with it.", "In our tests on five halides of Tl or Pb, HSE06's gap with the coupling was 0.4 to 1.0 eV narrower than the measured one.", "Coordinates of k are in the reciprocal axes of the conventional cell."], "structure": {"cell": {"a": 6.958, "c": 18.95}, "sites": [["Na", "3a", 0, 0, 0], ["Na", "3a", 0, 0, 0.4752], ["Tl", "3a", 0, 0, 0.1919], ["As", "3a", 0, 0, 0.6686], ["Cl", "9b", 0.0034, 0.311, 0.7427], ["Cl", "9b", 0.0553, 0.7532, 0.5881]], "relaxed_in": "r²SCAN+rVV10", "starting_structure": "a calculated one from the Alexandria database"}, "values": {"band_gap_eV": 3.75, "gap_type": "indirect", "valence_top_at": "Γ", "conduction_bottom_at": "near k = (0.24, −0.2, 0.36)", "least_direct_gap_eV": 3.8, "least_direct_gap_at": "Γ", "band_gap_with_spin_orbit_eV": 3.51, "gap_type_with_spin_orbit": "indirect, but nearly direct", "least_direct_gap_with_spin_orbit_eV": 3.54}, "ground_state": {"method": "r²SCAN+rVV10", "program": "dft", "energy_above_hull_meV_per_atom": 68, "band_gap_eV": 3.19, "band_gap_with_spin_orbit_eV": 2.95, "magnetic_order": "none"}, "notes_on_the_results": {"notes": ["At their nearest, the two edges' k-points lie 0.26 Å⁻¹ apart."]}, "run_times": {"this_property": ["HSE06 single point with band energies, 2 runs (10 atoms): 19 s (25 k-points, bands at 4 k-points) and 21 s (16 k-points, bands at 2 k-points) on 16 vCPUs (Intel Xeon).", "HSE06+SOC single point with band energies (10 atoms, 16 k-points, bands at 2 k-points): 2.5 min on 16 vCPUs (Intel Xeon).", "Together these used 51 vCPU-minutes."]}}